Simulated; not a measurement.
{"formula": "AgAlP2O7", "space_group": "P2_1/c", "property": "electric field gradients and quadrupole couplings", "method": {"name": "r²SCAN", "program": "dft", "known_error": "In our tests on 74 crystals, 83 quadrupole couplings of various elements lay typically 10% from the measured ones, and within 25% four times in five, though small ones can be far off."}, "notes": ["The gradients are for atoms at rest. Vzz is the tensor's principal value of largest size. A coupling is the size of eQVzz/h, for the isotope's tabulated quadrupole moment Q (Stone, IAEA, INDC(NDS)-0833, 2021). A site's number counts its element's sites in the structure's order.", "The remaining notes are on the crystal's structure and ground state.", "r²SCAN puts Cu's and Ag's filled d levels too high, so such a compound's gap is typically 0.8 to 1.5 eV too narrow, and can close."], "caution": "Some of these results are doubtful; see the notes after them.", "values": {"sites": {"Ag": {"Vzz_1e21_V_per_m2": -7.79, "asymmetry": 0.29}, "Al": {"Vzz_1e21_V_per_m2": 0.46, "asymmetry": 0.06, "Vzz_axis": "at 16° to its shortest bond (to O)", "isotope": "27Al", "quadrupole_coupling_size_MHz": 1.63, "highest_NQR_line_MHz": 0.489}, "P1": {"Vzz_1e21_V_per_m2": 5.62, "asymmetry": 0.25}, "P2": {"Vzz_1e21_V_per_m2": 5.41, "asymmetry": 0.29}, "O1": {"Vzz_1e21_V_per_m2": 10.2, "asymmetry": 0.42, "isotope": "17O", "quadrupole_coupling_size_MHz": 6.29, "highest_NQR_line_MHz": 1.83}, "O2": {"Vzz_1e21_V_per_m2": 8.75, "asymmetry": 0.51, "isotope": "17O", "quadrupole_coupling_size_MHz": 5.42, "highest_NQR_line_MHz": 1.55}, "O3": {"Vzz_1e21_V_per_m2": 9.66, "asymmetry": 0.41, "isotope": "17O", "quadrupole_coupling_size_MHz": 5.98, "highest_NQR_line_MHz": 1.74}, "O4": {"Vzz_1e21_V_per_m2": 9.81, "asymmetry": 0.28, "isotope": "17O", "quadrupole_coupling_size_MHz": 6.07, "highest_NQR_line_MHz": 1.79}, "O5": {"Vzz_1e21_V_per_m2": 10.7, "asymmetry": 0.17, "isotope": "17O", "quadrupole_coupling_size_MHz": 6.64, "highest_NQR_line_MHz": 1.98}, "O6": {"Vzz_1e21_V_per_m2": 13.3, "asymmetry": 0.4, "isotope": "17O", "quadrupole_coupling_size_MHz": 8.21, "highest_NQR_line_MHz": 2.39}, "O7": {"Vzz_1e21_V_per_m2": 9.2, "asymmetry": 0.84, "isotope": "17O", "quadrupole_coupling_size_MHz": 5.7, "highest_NQR_line_MHz": 1.55}}}, "structure": {"cell": {"a": 7.235, "b": 7.816, "c": 9.33, "beta": 111.81}, "sites": [["Ag", "4e", 0.1992, 0.0278, 0.1809], ["Al", "4e", 0.2389, 0.0089, 0.7508], ["P", "4e", 0.1726, 0.7036, 0.9524], ["P", "4e", 0.4253, 0.2461, 0.0478], ["O", "4e", 0.0258, 0.5834, 0.84], ["O", "4e", 0.148, 0.61, 0.3976], ["O", "4e", 0.1812, 0.688, 0.1164], ["O", "4e", 0.3058, 0.201, 0.8815], ["O", "4e", 0.3132, 0.1339, 0.6117], ["O", "4e", 0.3831, 0.6458, 0.9466], ["O", "4e", 0.4965, 0.5874, 0.3517]], "relaxed_in": "r²SCAN", "starting_structure": "a guess, made by putting other elements into another crystal's structure, and relaxing or resizing it with learned potentials"}, "ground_state": {"method": "r²SCAN", "program": "dft", "energy_above_hull_meV_per_atom": 0, "magnetic_order": "none"}, "notes_on_the_results": {"notes": ["Among the atoms of Al, Vzz lies along 2 different directions.", "By Löwdin's projections, Al's p orbital along the axis of Vzz holds 0.41 electrons, and the two across it 0.42 each on average. These counts move charge from anions to cations, so they compare only between sites with like neighbours, and to about 0.03 electron. In our tests an imbalance of under 0.2 electron followed the gradient poorly.", "Where the asymmetry is near 1, Vzz's sign and axis say little."]}, "run_times": {"this_property": ["r²SCAN single point with electric field gradients (44 atoms, 80 k-points): 17 s on 16 vCPUs (AMD EPYC).", "r²SCAN single point (44 atoms, 80 k-points): 26 s on 16 vCPUs (AMD EPYC).", "Together these used 11 vCPU-minutes."]}}